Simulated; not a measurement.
{"formula": "PdAg", "space_group": "Pmmn", "property": "electric field gradients and quadrupole couplings", "method": {"name": "r²SCAN", "program": "our DFT code", "known_error": "In our tests on 74 crystals, 83 quadrupole couplings of various elements lay typically 10% from the measured ones, and within 25% four times in five, though small ones can be far off."}, "notes": ["The gradients are for atoms at rest. Vzz is the tensor's principal value of largest size. A coupling is the size of eQVzz/h, for the isotope's tabulated quadrupole moment Q (Stone, IAEA, INDC(NDS)-0833, 2021).", "The gradient at Pd is what is left of large parts that cancel. In our repeats of gradients over 0.3 × 10²¹ V/m² that passed our other checks, our DFT code's and VASP's sizes differed by over a quarter at 3 of 36 sites of Pd and 12 of 55 of Pt."], "caution": "Some of these results are doubtful; see the notes after them.", "structure": {"origin_choice": 2, "cell": {"a": 2.826, "b": 4.008, "c": 5.649}, "sites": [["Pd", "2a", 0.25, 0.25, 0.1216], ["Ag", "2a", 0.25, 0.25, 0.6294]], "relaxed_in": "r²SCAN", "starting_structure": "a calculated one from the Alexandria database"}, "values": {"sites": {"Pd": {"Vzz_1e21_V_per_m2": 0.56, "asymmetry": 0.88, "Vzz_axis": "along c (towards a neighbouring Ag)", "isotope": "105Pd", "quadrupole_coupling_size_MHz": 8.94, "highest_NQR_line_MHz": 2.41}, "Ag": {"Vzz_1e21_V_per_m2": -1.21, "asymmetry": 0.87}}}, "ground_state": {"method": "r²SCAN", "program": "our DFT code", "energy_above_hull_meV_per_atom": 12, "magnetic_order": "none"}, "notes_on_the_results": {"notes": ["By Löwdin's projections, Pd's d orbitals hold 9.48 electrons, and dxy + dx²−y² − (dxz + dyz)/2 − dz² is −0.03, with z along the axis of Vzz. These counts move charge from anions to cations, so they compare only between sites with like neighbours, and to about 0.03 electron. A positive imbalance makes Vzz more positive, but uneven p orbitals, which aren't counted, often outweigh it.", "At Ag, a coarser mesh of k-points may change the gradient by up to a quarter, or by 0.04 × 10²¹ V/m² where it is small.", "Where the asymmetry is near 1, Vzz's sign and axis say little.", "The remaining notes are on the crystal's structure and ground state.", "The crystal lies 12 meV per atom above another structure of this formula, one from the Materials Project in space group R-3m."]}, "run_times": {"this_property": ["Our DFT code, r²SCAN single point with electric field gradients, 2 runs (4 atoms): 12 s (6,270 k-points) and 36 s (15,680 k-points) on 16 vCPUs (Intel Xeon).", "Our DFT code, r²SCAN single point (4 atoms, 3,264 k-points): 52 s on 4 vCPUs (Intel Xeon).", "Together these used 16 vCPU-minutes."]}}